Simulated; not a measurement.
{"formula": "YAuZnGa2", "space_group": "I-4m2", "property": "electric field gradients and quadrupole couplings", "method": {"name": "r²SCAN", "program": "dft", "known_error": "These runs use's own PAW data, which differ from the ground state's."}, "notes": ["The gradients are for atoms at rest. Vzz is the tensor's principal value of largest size. A coupling is the size of eQVzz/h, for the isotope's tabulated quadrupole moment Q (Stone, IAEA, INDC(NDS)-0833, 2021).", "Spin–orbit coupling is left out, which can move the gradients at and beside Au. In our tests it moved some heavy elements' by next to nothing, and Bi's in Bi₂Se₃ by over half."], "caution": "Some of these results are doubtful; see the notes after them.", "values": {"sites": {"Y": {"Vzz_1e21_V_per_m2": 2.65, "asymmetry": 0.0}, "Au": {"Vzz_1e21_V_per_m2": -8.44, "asymmetry": 0.0, "Vzz_axis": "along c", "isotope": "197Au", "quadrupole_coupling_size_MHz": 112, "highest_NQR_line_MHz": 55.8}, "Zn": {"Vzz_1e21_V_per_m2": -1.84, "asymmetry": 0.0, "isotope": "67Zn", "quadrupole_coupling_size_MHz": 5.42, "highest_NQR_line_MHz": 1.63}, "Ga": {"Vzz_1e21_V_per_m2": -0.75, "asymmetry": 0.19, "isotope": "69Ga", "quadrupole_coupling_size_MHz": 3.1, "highest_NQR_line_MHz": 1.56}}}, "structure": {"cell": {"a": 4.182, "c": 10.672}, "sites": [["Y", "2a", 0, 0, 0], ["Au", "2c", 0, 0.5, 0.25], ["Zn", "2d", 0, 0.5, 0.75], ["Ga", "4e", 0, 0, 0.3877]], "relaxed_in": "r²SCAN", "starting_structure": "a calculated one from the Alexandria database"}, "ground_state": {"method": "r²SCAN", "program": "dft", "energy_above_hull_meV_per_atom": 5, "magnetic_order": "none"}, "notes_on_the_results": {"notes": ["By Löwdin's projections in the DFT code, Au's d orbitals hold 9.59 electrons, and dxy + dx²−y² − (dxz + dyz)/2 − dz² is +0.04, with z along the axis of Vzz. These counts move charge from anions to cations, so they compare only between sites with like neighbours, and to about 0.03 electron. A positive imbalance makes Vzz more positive, but uneven p orbitals, which aren't counted, often outweigh it.", "The gradient at Au is less sure than the known error says. Those of linear gold(I) were 11 to 38% too small, and those of square-planar gold(III) up to 1.9 mm/s off, most of all where the measured one is near zero.", "At Y, Zn and Ga, a coarser mesh of k-points may change the gradient by up to a quarter, or by 0.04 × 10²¹ V/m² where it is small."]}, "run_times": {"this_property": ["r²SCAN single point with electric field gradients (5 atoms, 4,608 k-points): 63 s on 4 vCPUs (Intel Xeon).", "r²SCAN single point with electric field gradients on a coarser k-mesh as a check (5 atoms, 1,944 k-points): 27 s on 4 vCPUs (Intel Xeon).", "r²SCAN single point (5 atoms, 972 k-points): 20 s on 4 vCPUs (AMD EPYC).", "Together these used 7.3 vCPU-minutes."]}}